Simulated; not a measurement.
{"formula": "CaAgSn", "space_group": "P-6m2", "property": "electric field gradients and quadrupole couplings", "method": {"name": "r²SCAN", "program": "dft", "known_error": "In our tests on 74 crystals, 83 quadrupole couplings of various elements lay typically 10% from the measured ones, and within 25% four times in five, though small ones can be far off."}, "notes": ["The gradients are for atoms at rest. Vzz is the tensor's principal value of largest size. A coupling is the size of eQVzz/h, for the isotope's tabulated quadrupole moment Q (Stone, IAEA, INDC(NDS)-0833, 2021). A site's number counts its element's sites in the structure's order.", "Spin–orbit coupling is left out, which can move the gradients at and beside Sn. In our tests it moved some heavy elements' by next to nothing, and Bi's in Bi₂Se₃ by over half."], "structure": {"cell": {"a": 4.809, "c": 11.035}, "sites": [["Ca", "1a", 0, 0, 0], ["Ca", "2g", 0, 0, 0.3317], ["Ag", "1d", "1/3", "2/3", 0.5], ["Ag", "2i", "2/3", "1/3", 0.1889], ["Sn", "1f", "2/3", "1/3", 0.5], ["Sn", "2h", "1/3", "2/3", 0.1436]], "relaxed_in": "r²SCAN", "starting_structure": "a calculated one, made by putting other elements into a structure from the Materials Project or the Crystallography Open Database and relaxing it with the learned potential PET-OMat"}, "values": {"sites": {"Ca1": {"Vzz_1e21_V_per_m2": 0.14, "asymmetry": 0.0, "Vzz_axis": "along c", "isotope": "43Ca", "quadrupole_coupling_size_MHz": 0.137, "highest_NQR_line_MHz": 0.029}, "Ca2": {"Vzz_1e21_V_per_m2": 0.13, "asymmetry": 0.0, "Vzz_axis": "along c", "isotope": "43Ca", "quadrupole_coupling_size_MHz": 0.125, "highest_NQR_line_MHz": 0.027}, "Ag1": {"Vzz_1e21_V_per_m2": 12.9, "asymmetry": 0.0}, "Ag2": {"Vzz_1e21_V_per_m2": 8.78, "asymmetry": 0.0}, "Sn1": {"Vzz_1e21_V_per_m2": 3.21, "asymmetry": 0.0}, "Sn2": {"Vzz_1e21_V_per_m2": 16.7, "asymmetry": 0.0}}}, "ground_state": {"method": "r²SCAN", "program": "dft", "energy_above_hull_meV_per_atom": 0, "magnetic_order": "none"}, "notes_on_the_results": {"notes": ["At Ag1, Ag2, Sn1 and Sn2, a coarser mesh of k-points may change the gradient by up to a quarter, or by 0.04 × 10²¹ V/m² where it is small."]}, "run_times": {"this_property": ["r²SCAN single point with electric field gradients (9 atoms, 2,312 k-points): 22 s on 16 vCPUs (AMD EPYC).", "r²SCAN single point with electric field gradients (9 atoms, 1,014 k-points): 40 s on 4 vCPUs (AMD EPYC).", "Together these used 8.5 vCPU-minutes."]}}